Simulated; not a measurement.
{"title": "Diffusion of Ag through NiSi, by Si vacancies", "series": ["Ag in silicides, on a non-metal's site", "Guests in NiSi, on the Si site"], "method": "Plane-wave PAW DFT in our DFT code, in a neutral periodic cell of the ideal crystal, of fixed size, at 0 K, with no zero-point energy or spin–orbit coupling. The learned potential PET-MAD-S 1.6 proposed starting structures, and gives none of the values. r²SCAN relaxed them with quicker settings: a 2×2×2 k-mesh, a smearing of 0.2 eV, coarser grids, larger cores for a host's late metals, and plane waves that fade out around 390 eV. r²SCAN's energies are single points at those structures, on a 6×6×6 mesh (interpolated from a coarser one) with that cutoff at 510 eV and a search for lower electronic and magnetic states, and are extrapolated from a smearing of 0.1 eV to none. PBEsol, RPBE and optB86b-vdW gave single points on the coarse mesh, with spin only where r²SCAN has moments and with those structures stretched to each one's own lattice, and take r²SCAN's correction for the mesh.", "search": "The potential found 21 forms and tried 100 paths between them. r²SCAN then made 20 relaxations, screened the saddles that could matter by single points, and made 21 climbing-image elastic bands, from bent starts. No saddle's vibrations were calculated. The search allows one vacancy, within 4.8 Å of the guest, and at most one host atom on a wrong site, so it leaves out clusters of vacancies. This is diffusion through the perfect lattice, while in a real film grain boundaries are often much faster.", "definitions": "The migration barrier is the highest saddle of the lowest path found on which the guest can travel without end, over the defect's lowest form. The pair has to travel as a whole, so the vacancy must also get round the guest, or leave it and come back. A binding energy is positive where the two attract. The activation energies are the highest saddle over the lone guest on its site, with and without the cost of making the vacancy, and hold at low temperature while few guests are paired. But where a vacancy costs less than the binding energy, most guests on these sites are paired in equilibrium, so the one with equilibrium vacancies counts from the pair, and equals the migration barrier. Clusters aren't allowed for. A guest that prefers another sort of site has to pay that difference too. A removed host atom goes to a reservoir at either of two limits. Each is where the host meets that pure element (face-centred cubic Ni; diamond-cubic Si) or, if that comes first, where the other element's vacancies cost nothing. Each method has its own limits, which are named as in r²SCAN. These are outer bounds, which ignore antisites, the host's other compounds and any that the guest would form. A relaxation volume is by how much the defect would swell the crystal at a fixed shape (which the bulk modulus also assumes), and directions are on the conventional cell's three axes.", "known_errors": "Against measurements, the main method's activation energies with equilibrium vacancies, taken at a pure element's chemical potential or midway between the two and not at these records' narrower limits, were 51% off on average (2.25 eV, and at worst 101% too high, for Mo in MoSi₂) for 10 cases in TiC, ZrC, NbC, NiAl, MoSi₂, TiSi₂, CoSi₂ and TiN, and 9 were too high. That misses our mark for the values. The other functionals erred alike. The cell's size and the search's limits explain a part. The rest, which wasn't tested, is probably that real samples are off stoichiometry, and diffuse by clusters of defects or along boundaries. So diffusion in a real film may be many decades faster. The barrier wasn't checked apart from the other terms. In tests, a final mesh 1.6 times as dense moved 9 barriers by 0.01 eV on average (0.4% of their size, and 0.03 eV at most), and 21 vacancies' formation energies by 0.03 eV on average (1.4% of their size, and 0.13 eV at most). Cells of twice the size moved 14 barriers by 0.09 eV on average (3.0% of their size, and 0.39 eV at most), and 12 vacancies' formation energies by 0.07 eV on average (2.3% of their size, and 0.29 eV at most). VASP in our DFT code's place moved 7 barriers by 0.01 eV on average (0.3% of their size, and 0.02 eV at most), and 4 vacancies' formation energies by 0.01 eV on average (0.3% of their size, and 0.02 eV at most). The search can miss a lower path or form. Of 53 routes that a test searched again, twice as hard and with other potentials, 4 ended with a saddle or a resting form over 0.1 eV lower, and 2 with one that much higher, by up to 23% of the barrier. Binding energies are less sure in proportion. The denser mesh moved 7 of them by 0.03 eV on average (9% of their size, and 0.06 eV at most), and the larger cells moved 10 by 0.04 eV (10%, and 0.14 eV at most).", "doubts": ["Some of these results are doubtful; see the notes after them."], "host": {"name": "NiSi", "structure": "MnP type", "space_group": "Pnma (62)", "r²SCAN lattice constants, Å": [5.113, 3.343, 5.57], "r²SCAN bulk modulus, GPa": 182, "supercell": "96 sites, at least 11.14 Å from their images", "formation energy, eV per atom": {"r²SCAN": -0.47, "PBEsol": -0.59, "RPBE": -0.46, "optB86b-vdW": -0.49}, "r²SCAN mean Bader charges, e": {"Ni": -0.53, "Si": 0.53}, "r²SCAN chemical potentials, in eV from the pure elements'": {"Ni-rich": {"Ni": 0.0, "Si": -0.95}, "Si-rich": {"Ni": -0.95, "Si": 0.0}}}, "values": {"migration barrier, eV": {"r²SCAN": 1.36, "PBEsol": 1.37, "RPBE": 1.25, "optB86b-vdW": 1.35}, "vacancy's formation energy, eV": {"against pure Si": {"r²SCAN": 1.65, "PBEsol": 2.08, "RPBE": 1.49, "optB86b-vdW": 1.74}, "Ni-rich": {"r²SCAN": 0.7, "PBEsol": 0.9, "RPBE": 0.56, "optB86b-vdW": 0.76}, "Si-rich": {"r²SCAN": 1.65, "PBEsol": 2.08, "RPBE": 1.49, "optB86b-vdW": 1.74}}, "activation energy with equilibrium vacancies, eV": {"Ni-rich": {"r²SCAN": 2.14, "PBEsol": 2.27, "RPBE": 1.9, "optB86b-vdW": 2.17}, "Si-rich": {"r²SCAN": 3.09, "PBEsol": 3.45, "RPBE": 2.83, "optB86b-vdW": 3.15}}, "binding energy of the lowest pair, eV": {"r²SCAN": -0.08, "PBEsol": 0.0, "RPBE": -0.09, "optB86b-vdW": -0.06}, "activation energy at a fixed concentration of vacancies, eV": {"r²SCAN": 1.44, "PBEsol": 1.37, "RPBE": 1.34, "optB86b-vdW": 1.41}, "r²SCAN binding energy of a pair 4.6 Å apart, eV": -0.08, "the path's highest hop that moves the guest": {"in which": "the guest moves 2.18 Å", "its top over the lowest pair, eV": {"r²SCAN": 0.32, "PBEsol": 0.43, "RPBE": 0.26, "optB86b-vdW": 0.41}}, "directions": "That barrier is for travel along [0 1 0] or any equivalent. A vacancy that goes further than 4.8 Å from the guest wasn't tried, and might open more directions at that barrier.", "migration barrier in all three dimensions (an upper bound), eV": {"r²SCAN": 1.61, "PBEsol": 1.72, "RPBE": 1.49, "optB86b-vdW": 1.61}, "agreement": "r²SCAN, PBEsol, RPBE and optB86b-vdW put the migration barrier from 1.25 to 1.37 eV, a spread of 9% of r²SCAN's value."}, "rates": {"about": "Each is log₁₀ of a rate in s⁻¹, as ν exp(−E/kT) with that functional's energy. ν is 4.4 THz, the frequency in a sine-shaped well of the limiting hop's r²SCAN height, length and mass. That leaves out the entropy and the number of equivalent hops, which can add two or more decades, and an error of 0.1 eV is 0.75 decades at 400 °C.", "one pair's passages over the highest saddle": {"100 °C": {"r²SCAN": -5.8, "PBEsol": -5.8, "RPBE": -4.2, "optB86b-vdW": -5.6}, "400 °C": {"r²SCAN": 2.4, "PBEsol": 2.4, "RPBE": 3.3, "optB86b-vdW": 2.5}, "800 °C": {"r²SCAN": 6.2, "PBEsol": 6.2, "RPBE": 6.8, "optB86b-vdW": 6.3}}}, "the lowest form, in r²SCAN": {"form": "The guest is on a site of Si, 0.25 Å from its centre. Empty site: Si (4.4 Å from the guest).", "guest's nearest atoms' distances, Å": {"Ni": [2.51, 2.51, 2.54, 2.58, 2.59, 2.62], "Si": [2.62, 2.72, 2.96, 2.98, 3.04, 3.16, 3.21]}, "guest's Bader charge, e": -0.05, "guest's Bader volume, Å³": 15.2, "guest's moment, μB": 0.0, "relaxation volume, Å³": -1.5, "atoms around the guest (x y z from it, Å)": "Ni -1.76 -1.74 -0.39; Ni 1.05 1.97 -1.16; Ni -1.78 0.11 1.82; Ni -1.68 1.91 -0.41; Ni 1.26 -1.87 -1.28; Ni 0.92 0.09 2.45; Si 1.83 -1.56 1.04; Si 1.76 1.76 1.09; Si -2.52 0.09 -1.55; Si 2.51 0.09 -1.60; Si -0.67 -1.62 -2.48; Si 0.02 -3.15 0.13; Si -0.72 1.82 -2.55; Ni 0.87 0.12 -3.15; Si -0.72 -1.53 2.99; Si -0.01 3.44 0.21"}, "the highest saddle, in r²SCAN": {"on a hop in which": "an atom of Si moves 3.21 Å", "that atom's nearest atoms' distances, Å": {"Ni": [2.17, 2.17, 2.21, 2.33, 2.78], "Si": [2.29], "Ag": [2.51]}, "guest's nearest atoms' distances, Å": {"Ni": [2.45, 2.49, 2.51, 2.54, 2.56, 2.61], "Si": [2.51, 2.62, 2.92, 3.05, 3.09, 3.15]}, "guest's Bader charge, e": -0.1, "guest's Bader volume, Å³": 14.9, "guest's moment, μB": 0.0, "relaxation volume, Å³": 4.5, "atoms around the guest (x y z from it, Å)": "Ni 1.18 1.75 -1.26; Ni -1.60 1.83 -0.52; Ni -1.67 -0.37 1.83; Si -0.02 -2.37 0.83; Ni 1.14 -1.96 -1.16; Ni -1.68 -1.87 -0.49; Ni 1.03 -0.15 2.39; Si 1.88 1.51 1.02; Si -2.42 -0.04 -1.63; Si 2.15 -1.79 1.22; Si 2.60 -0.14 -1.67; Si -0.61 1.62 -2.63; Si 0.12 3.21 0.15; Si -0.62 -1.82 -2.60; Si -0.63 1.42 2.89; Ni 0.96 -0.11 -3.23"}, "path": {"about": "Energies here are r²SCAN's with the quicker settings, over form A, which is the lowest with the final ones. These hops can be repeated without end, and each round advances the guest by 1.67 Å along [0 1 0] on average.", "forms": {"A": {"energy, eV": 0.0, "form": "The guest is on a site of Si, 0.25 Å from its centre. Empty site: Si (4.4 Å from the guest)."}, "B": {"energy, eV": 0.09, "form": "The guest is on a site of Si, 0.26 Å from its centre. Empty site: Si (2.4 Å from the guest)."}, "C": {"energy, eV": 0.3, "form": "The guest is on a site of Si, 0.15 Å from its centre. Empty site: Si (3.3 Å from the guest)."}, "D": {"energy, eV": 0.2, "form": "The guest is on a site of Si, 0.1 Å from its centre. Empty site: Si (3.4 Å from the guest)."}, "E": {"energy, eV": 0.23, "form": "The guest is on a site of Si, 0.13 Å from its centre. Empty site: Si (4.6 Å from the guest)."}}, "hops": [{"from": "A", "to": "B", "in which": "an atom of Si moves 3.31 Å", "top, eV": 1.33}, {"from": "B", "to": "C", "in which": "an atom of Si moves 2.33 Å", "top, eV": 0.97}, {"from": "C", "to": "D", "in which": "an atom of Si moves 3.21 Å", "top, eV": 1.36}, {"from": "D", "to": "E", "in which": "an atom of Si moves 2.52 Å", "top, eV": 1.27}, {"from": "E", "to": "D", "in which": "an atom of Si moves 2.52 Å", "top, eV": 1.27}, {"from": "D", "to": "C", "in which": "an atom of Si moves 3.21 Å", "top, eV": 1.36}, {"from": "C", "to": "B", "in which": "an atom of Si moves 2.33 Å", "top, eV": 0.97}, {"from": "B", "to": "B", "in which": "the guest moves 2.18 Å", "top, eV": 0.33}, {"from": "B", "to": "A", "in which": "an atom of Si moves 3.31 Å", "top, eV": 1.33}]}, "notes_on_the_results": {"doubts": ["A host atom's hop limits the path, and atoms can take wrong sites well under its top. Cycles with two host atoms on wrong sites weren't tried, so the barrier is an upper bound."]}, "run_times": ["r²SCAN relaxation of the perfect supercell, in our DFT code (96 atoms): 26 s on 16 vCPUs (AMD EPYC).", "r²SCAN single points at the full cutoff, on the fine mesh with a search for lower electronic states, and on the coarse mesh, in our DFT code, 11 runs (95 to 96 atoms): 748 to 1,157 s each on 16 vCPUs (AMD EPYC).", "single points in PBEsol, RPBE, optB86b-vdW, in our DFT code, 4 runs (95 to 96 atoms): 66 to 1,219 s each on 8 vCPUs (AMD EPYC).", "relaxations of a reference crystal or molecule in each functional, in our DFT code, 8 runs (1 to 8 atoms): 6 to 66 s each on 8 vCPUs (AMD EPYC).", "a search for forms and paths with the learned potential PET-MAD-S 1.6, which only proposes structures (95 atoms): 1,282 s on 8 vCPUs (AMD EPYC).", "a stretch of the search for the lowest path, which is many r²SCAN relaxations and elastic bands, in our DFT code, 2 runs (95 atoms): 1,194 to 2,716 s each on 16 vCPUs (AMD EPYC).", "a search for single sites' forms with the learned potential PET-MAD-S 1.6, which only proposes structures, 2 runs (95 to 96 atoms): 74 to 268 s each on 4 vCPUs (AMD EPYC, Intel Xeon).", "r²SCAN relaxations of one site, in our DFT code, 2 runs (95 to 96 atoms): 46 to 129 s each on 8 vCPUs (AMD EPYC)."]}